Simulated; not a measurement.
{"formula": "Y3Pd5", "space_group": "Cmcm", "property": "surface energy and work function", "of": {"face": "(0 0 1)", "terminations": ["Pd, with 2 Y at 0.46 Å beneath it as cut", "YPd3, with Pd at 1.94 Å beneath it as cut"]}, "method": {"name": "r²SCAN on a slab", "program": "dft", "known_error": "In our r²SCAN tests, work functions were 0.2 eV too low on average and up to 0.7 (37 faces of 16 crystals), and five elements' mean surface energies within 21% of measurement; compounds' are untested."}, "notes": ["The surface stress is rough: in our test on one face of a metal, it went from 0.8 to 1.9 N/m with the mesh and the thickness.", "The cut breaks 24.4 Y–Pd (2.90 to 3.13 Å) and 9.2 Pd–Pd (2.82 to 2.85 Å) bonds per nm², for the two new faces together.", "The slab's two sides differ, so its energy and stress are their means, and any pair of numbers is in the order of the terminations.", "The slab is bare and stoichiometric. A learned potential (PET-OMat) chose its cut and starting positions, from which r²SCAN relaxed it, with its middle held. A reconstruction may have been missed, and no other thickness was tried."], "values": {"mean_surface_energy_J_per_m2": 1.25, "work_function_eV": [3.67, 3.63], "mean_tensile_surface_stress_averaged_over_directions_N_per_m": 1.5, "outer_atoms_move_out_from_slab_middle_A": [{"Pd": -0.03}, {"Y": 0.05, "Pd": -0.19}]}, "structure": {"cell": {"a": 9.173, "b": 7.137, "c": 9.598}, "sites": [["Y", "4c", 0, 0.1212, 0.25], ["Y", "8e", 0.2975, 0, 0], ["Pd", "4c", 0, 0.5199, 0.25], ["Pd", "8f", 0, 0.1865, 0.548], ["Pd", "8g", 0.2221, 0.7806, 0.25]], "relaxed_in": "r²SCAN", "starting_structure": "a calculated one from the Open Quantum Materials Database", "slab": {"atoms": 32, "thickness_A": 19.2, "surface_cell": {"a": 5.81, "b": 5.81, "gamma": 104.2}}}, "ground_state": {"method": "r²SCAN", "program": "dft", "energy_above_hull_meV_per_atom": 0, "magnetic_order": "none"}, "run_times": {"this_property": ["The learned potential PET-OMat, first guess at the structure, which DFT may not use (16 atoms): 15 s on 4 vCPUs (AMD EPYC).", "The learned potential PET-OMat, screening and relaxations of candidate slabs, 3 runs (at most 112 atoms): from 56 s (1 face) to 3.9 min (12 faces) on 16 vCPUs, summing to 6.1 min.", "r²SCAN relaxation in a fixed cell, 5 runs (cell with vacuum): from 70 s (32 atoms, 49 k-points, 4 steps) to 5.5 min (48 atoms, 28 k-points, 8 steps) on 16 vCPUs (Intel Xeon), summing to 13 min.", "r²SCAN single point, 4 runs: from 99 s (16 atoms, 700 k-points) to 4.7 min (16 atoms, 720 k-points) on 4 vCPUs, summing to 13 min.", "r²SCAN single point, 4 runs (cell with vacuum): from 61 s (32 atoms, 60 k-points) to 2.6 min (48 atoms, 50 k-points) on 16 vCPUs, summing to 7.4 min.", "Together these used 8.0 vCPU-hours.", "These runs were for 5 cuts of its faces together."]}}